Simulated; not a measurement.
{"formula": "CaPuCl6", "space_group": "R-3", "property": "refractive index and optical absorption", "method": {"name": "r²SCAN+rVV10 by independent particles, moved to HSE06's gap, without excitons, local fields, phonons or spin–orbit coupling", "program": "dft", "known_error": "We have no test on magnets, and in our tests on 54 other crystals with direct gaps over 1.2 eV, it missed the refractive index measured below the gap by 3% on average."}, "notes": ["Spin–orbit coupling, which is left out, splits a partly filled f shell, and may change the gap and this spectrum markedly.", "The onsets share the error of HSE06's gap. We have no test on such magnets, and in our tests on four magnetic dioxides of actinides HSE06 missed the measured gap by 0.3 eV on average.", "The remaining notes are on the crystal's structure and ground state.", "A partly filled 5f shell has several states in r²SCAN, and a calculation can end in one that is up to 0.1 eV per atom above the lowest, with another gap and another ranking of the magnetic orders.", "r²SCAN puts the filled 5f levels of plutonium too high and the empty ones too low, so the real gap may be much wider than r²SCAN's, as it was by 1.5 to 2 eV in our tests of three dioxides.", "r²SCAN+rVV10 can choose the wrong magnetic order, or give one to a crystal that really has none."], "caution": "Some of these results are doubtful; see the notes after them.", "structure": {"cell": {"a": 6.439, "c": 18.705}, "sites": [["Ca", "3a", 0, 0, 0], ["Pu", "3b", 0, 0, 0.5], ["Cl", "18f", -0.0134, 0.3182, 0.5827]], "relaxed_in": "r²SCAN+rVV10", "starting_structure": "a calculated one from the Alexandria database"}, "values": {"refractive_index_at_long_wavelengths": 1.82, "electronic_permittivity": 3.31, "refractive_index_at_589_nm": 1.87, "refractive_index_at_589_nm_by_polarisation": {"across c": 1.85, "along c": 1.91}, "birefringence_at_long_wavelengths": 0.041, "birefringence_at_589_nm": 0.057, "abbe_number": 18, "onset_of_direct_absorption_at_1_per_μm_eV": 2.85, "onset_above_band_gap_eV": 0.15, "onset_of_direct_absorption_at_10_per_μm_eV": 3.79, "direct_absorption_at_589_nm_per_μm": 0, "efficiency_of_an_ideal_solar_cell_0.5_μm_thick_by_direct_absorption_percent": 4.8}, "ground_state": {"method": "r²SCAN+rVV10", "program": "dft", "energy_above_hull_meV_per_atom": 26, "magnetic_order": "ferromagnetic", "kind_of_order_is_decided_in_this_method": false}, "notes_on_the_results": {"notes": ["Every transition is moved up by 1.60 eV, which makes the least direct gap 2.81 eV, as in HSE06. The band gap in HSE06 is 2.70 eV, and without phonons nothing is absorbed between the two.", "The transition across r²SCAN+rVV10's least direct gap, at Γ, is forbidden or nearly so: its Kane energy 2|p|²/m is under 0.01 eV. No transition at that point up to 3.0 eV higher has a mean Kane energy of 1 eV.", "Some polarisation reaches 1 per μm at 2.83 eV, and at 3.11 eV all of them do, a spread of 0.29 eV. By axis, it is first reached at 3.11 eV across c and 2.83 eV along c. In between, the strongest absorption falls back to 1.1 per μm, at 3.02 eV.", "Up to 10 eV, the mean ε₂, smoothed by 0.1 eV, has 5 peaks, of which the lowest in energy and the most prominent are 1.4 at 3.9 eV, 1.4 at 5.0 eV, 1.9 at 6.1 eV and 3.2 at 7.2 eV.", "Sunlight (AM1.5G) offers 4.0 mA/cm² above the band gap of 2.70 eV, of which a film 500 nm thick on a mirror, with no reflection at its front, absorbs 2.2 by direct transitions. With only the radiative loss of a perfect absorber with that gap, a film's efficiency would be 4.8%. That is as uncertain as the absorption near the edge.", "The shift exceeds the gap that it corrects, so the strength of the absorption near the edge is uncertain. Where that absorption is strong, the index is uncertain too, even at long wavelengths. In a magnet one shift for all transitions is crude, and those within an ion's own shell, which colour many such crystals, are missing. With Pu, spin–orbit coupling could lower the edge by anything from almost nothing to about 1.2 eV, and no value from this spectrum is corrected for that. If p, d or f levels of Pu form a band edge, spin–orbit coupling mixes them, which can brighten a weak or forbidden transition, though not one that parity forbids, and can shrink the spread between polarisations. r²SCAN+rVV10 misplaces the f levels of Pu, so the transitions from or to them are unreliable.", "The remaining notes are on the crystal's structure and ground state.", "The ground state's moments on plutonium are the spins alone, without the orbital moments that spin–orbit coupling brings. The real moments on plutonium, and their order, may be quite different, or they may vanish.", "The magnetic order is undecided, since the lowest states are too close to rank with confidence.", "The gap depends on the order: in r²SCAN+rVV10 and on the same k-points, another state, with opposed spins and no net moment, has a gap that is 0.09 eV wider."]}, "run_times": {"this_property": ["HSE06 single point with band energies, 2 runs (8 atoms, 50 k-points, bands at 2 k-points, spin-polarised): 2.5 to 3.5 min each on 16 vCPUs (Intel Xeon).", "PBEsol+U single point, 2 runs (8 atoms, 16 k-points, spin-polarised): 8 to 10 s each on 4 vCPUs (Intel Xeon).", "PBEsol+U search for the lowest filling of the orbitals (8 atoms, 16 k-points, spin-polarised, light settings): 2.4 min on 4 vCPUs (Intel Xeon).", "r²SCAN+rVV10 single point with independent-particle optics, 2 runs (8 atoms, 200 k-points, spin-polarised): 32 s (1 k-point for the optics, 30 empty bands) and 2.5 min (58 empty bands, k·p interpolation between the k-points) on 16 vCPUs (Intel Xeon).", "Together these used 2.6 vCPU-hours."]}}